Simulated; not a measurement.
{"formula": "Sr(OH)Cl·4H2O", "space_group": "P-1", "property": "band gap", "method": {"name": "HSE06, without phonons or spin–orbit coupling, but for the values that name the coupling", "program": "dft"}, "values": {"band_gap_eV": 6.35, "gap_type": "direct", "valence_top_at": "Γ", "conduction_bottom_at": "Γ", "least_direct_gap_eV": 6.35, "band_gap_with_spin_orbit_eV": 6.35}, "structure": {"cell": {"a": 5.94, "b": 7.181, "c": 7.618, "alpha": 89.89, "beta": 72.02, "gamma": 88.76}, "sites": [["Sr", "2i", 0.1729, 0.4488, 0.2158], ["O", "2i", 0.1449, 0.6656, 0.9354], ["O", "2i", 0.1786, 0.669, 0.4989], ["O", "2i", 0.1943, 0.3123, 0.6844], ["O", "2i", 0.4611, 0.3272, 0.903], ["O", "2i", 0.4789, 0.2997, 0.351], ["H", "2i", 0.1123, 0.7931, 0.9797], ["H", "2i", 0.1179, 0.1914, 0.7033], ["H", "2i", 0.153, 0.7935, 0.4576], ["H", "2i", 0.2947, 0.674, 0.8275], ["H", "2i", 0.3053, 0.3112, 0.5523], ["H", "2i", 0.3152, 0.682, 0.5501], ["H", "2i", 0.365, 0.3193, 0.8169], ["H", "2i", 0.4626, 0.7952, 0.1031], ["H", "2i", 0.4549, 0.1701, 0.3283], ["Cl", "2i", 0.1633, 0.0084, 0.2125]], "relaxed_in": "r²SCAN+rVV10", "starting_structure": "a calculated one from the Materials Project"}, "ground_state": {"method": "r²SCAN+rVV10", "program": "dft", "energy_above_hull_meV_per_atom": 0, "band_gap_eV": 5.28, "magnetic_order": "none"}, "notes_on_the_results": {"notes": ["Spin–orbit coupling doesn't change the gap in r²SCAN on this structure, and so is taken not to change HSE06's."], "on_the_method": {"known_error": "In our tests on 19 crystals other than halides to which it gave over 6 eV, HSE06 missed the measured gap, mostly an edge of absorption, by 0.65 eV on average, and was usually too narrow."}}, "run_times": {"this_property": ["HSE06 single point with band energies (32 atoms, 24 k-points, bands at 5 k-points): 28 s on 16 vCPUs (AMD EPYC).", "r²SCAN single point, 2 runs (32 atoms): 5 s (36 k-points) and 13 s (144 k-points) on 16 vCPUs (AMD EPYC).", "r²SCAN single point with band energies, 2 runs (32 atoms, 36 k-points): 14 s (bands at 45 k-points) and 16 s (bands at 140 k-points) on 16 vCPUs (AMD EPYC).", "r²SCAN+SOC single point with band energies (32 atoms, 36 k-points, with a search for the band edges over many further k-points): 18 s on 16 vCPUs (AMD EPYC).", "Together these used 25 vCPU-minutes.", "Of these, the runs added for a study of the band edges with spin–orbit coupling (methods run: r²SCAN, r²SCAN+SOC) used 18 vCPU-minutes.", "A calculation may also rest on runs that weren't added for it."]}}